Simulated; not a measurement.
{"formula": "NaZnSc(SO4)3", "space_group": "R3c", "property": "effective masses", "method": {"name": "r²SCAN without spin–orbit coupling or phonons, as the bare bands' conductivity masses, averaged over each edge's carriers at 300 K", "program": "The DFT code and BoltzTraP2 26.3.1"}, "notes": ["A carrier's mass is the harmonic mean over directions.", "The distance to the next band is the least at one k-point, among the states within 0.1 eV of the edge.", "A density-of-states mass gives the effective density of states at 300 K, and can lie under the conductivity mass where a band isn't parabolic.", "The remaining notes are on the crystal's structure and ground state.", "The gap in r²SCAN is typically 20 to 30% too narrow, by our tests."], "caution": "Some of these results are doubtful; see the notes after them.", "values": {"electron_mass_mₑ": 39, "electron_masses_by_direction_mₑ": {"in the ab plane": 40, "along c": 38}, "electron_density_of_states_mass_mₑ": 16, "effective_density_of_conduction_states_at_300_K_per_cm3": 1.6e+21, "conduction_bottom_at": "Γ", "distance_to_the_next_conduction_band_eV": 0.0, "hole_mass_mₑ": 2.9, "hole_masses_by_direction_mₑ": {"in the ab plane": 2.1, "along c": 12}, "hole_density_of_states_mass_mₑ": 3.3, "effective_density_of_valence_states_at_300_K_per_cm3": 1.5e+20, "valence_top_at": "Γ", "distance_to_the_next_valence_band_eV": 0.0}, "structure": {"cell": {"a": 8.684, "c": 22.08}, "sites": [["Na", "6a", 0, 0, 0.0012], ["Zn", "6a", 0, 0, 0.1465], ["Sc", "6a", 0, 0, 0.3521], ["S", "18b", 0.0047, 0.2985, 0.2469], ["O", "18b", 0.0178, 0.1932, 0.9141], ["O", "18b", 0.0101, 0.2088, 0.1917], ["O", "18b", 0.1383, 0.465, 0.9684], ["O", "18b", 0.1628, 0.4761, 0.2493]], "relaxed_in": "r²SCAN", "starting_structure": "a calculated one from the Materials Project"}, "ground_state": {"method": "r²SCAN", "program": "dft", "energy_above_hull_meV_per_atom": 0, "magnetic_order": "none"}, "notes_on_the_results": {"notes": ["A check of the slopes at some points suggests that the interpolation makes the electrons about 13% too heavy."], "on_the_method": {"known_error": "We have no test on bands as narrow as its electrons', whose masses depend strongly on the functional, and whose real carriers often hop as small polarons, while in our tests the holes' masses of nine semiconductors were 13% off HSE06's."}}, "run_times": {"this_property": ["r²SCAN single point with band energies, 4 runs (36 atoms, 25 k-points): from 14 s (bands at 19 k-points) to 4.5 min (bands at 320 k-points) on 16 vCPUs (Intel Xeon), summing to 8.8 min.", "r²SCAN single point with band energies (36 atoms, 25 k-points, bands at 3 k-points): 21 s on 4 vCPUs (Intel Xeon).", "BoltzTraP2, band interpolation and Boltzmann transport (36 atoms, 14 bands, 109 irreducible k-points): 5 s on 4 vCPUs (Intel Xeon).", "Together these used 2.4 vCPU-hours."]}}